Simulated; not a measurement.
{"formula": "Sc3Ni4As4", "space_group": "Immm", "property": "plasma frequency and Fermi velocity", "method": {"name": "r²SCAN", "program": "The DFT code and BoltzTraP2 26.3.1", "known_error": "In our tests on 28 metals, its plasma frequencies missed the measured ones by 13% in the median and were mostly too high, most of all in the magnets Fe and FeSn, at 1.7 and 2.6 times the measured."}, "notes": ["BoltzTraP2 interpolated the bands from 560 irreducible k-points. The sums over the Fermi surface are at 300 K, without spin–orbit coupling. The plasma frequency is Drude's, unscreened. All electrons are taken to have one mean free path λ, which isn't calculated. Correlations that make electrons heavier are left out."], "values": {"plasma_frequency_eV": 2.63, "rms_fermi_velocity_1e5_m_per_s": 3.33, "resistivity_times_mean_free_path_1e-16_ohm_m2": 26.3, "lowest_plasma_frequency_eV": 2.0, "highest_plasma_frequency_eV": 2.92, "resistivity_times_mean_free_path_along_best_axis_1e-16_ohm_m2": 22.7, "resistivity_times_mean_free_path_along_worst_axis_1e-16_ohm_m2": 37.9}, "structure": {"cell": {"a": 3.885, "b": 6.572, "c": 12.783}, "sites": [["Sc", "2a", 0, 0, 0], ["Sc", "4j", 0.5, 0, 0.3735], ["Ni", "8l", 0, 0.3019, 0.3237], ["As", "4h", 0, 0.2077, 0.5], ["As", "4i", 0, 0, 0.2166]], "relaxed_in": "r²SCAN", "starting_structure": "a calculated one from the Open Quantum Materials Database"}, "ground_state": {"method": "r²SCAN", "program": "dft", "energy_above_hull_meV_per_atom": 16, "magnetic_order": "none"}, "notes_on_the_results": {"notes": ["The plasma frequency is 2.92 eV along a, 2.87 along b and 2.00 along c, with a root mean square of 2.63. On their own k-mesh, these sums have 0.35 states per eV and atom at the Fermi level.", "The resistivity times λ is 22.7 × 10⁻¹⁶ Ω m² along a, 22.8 along b and 37.9 along c, with a harmonic mean of 26.3."]}, "run_times": {"this_property": ["r²SCAN single point with band energies, 5 runs (11 atoms, 300 k-points): from 8 s (bands at 93 k-points) to 21 s (bands at 560 k-points) on 16 vCPUs (AMD EPYC), summing to 83 s.", "BoltzTraP2, band interpolation and Boltzmann transport, 3 runs (11 atoms, 5 bands): from 4 s (93 irreducible k-points) to 4 s (560 irreducible k-points) on 4 vCPUs (AMD EPYC), summing to 12 s.", "Together these used 23 vCPU-minutes."]}}